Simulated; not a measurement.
{"formula": "Fr2RbPbF6", "space_group": "Fm-3m", "property": "electric field gradients and quadrupole couplings", "method": {"name": "r²SCAN", "program": "dft", "known_error": "In our tests on 74 crystals, none a known magnet or with a U, 83 quadrupole couplings lay typically 10% from the measured ones, but small ones can be far off, and in four salts with nearly degenerate d orbitals Fe's Mössbauer splittings were mostly 1.6 to 3 times too large."}, "notes": ["The gradients are for atoms at rest. Vzz is the tensor's principal value of largest size. A coupling is the size of eQVzz/h, for the isotope's tabulated quadrupole moment Q (Stone, IAEA, INDC(NDS)-0833, 2021).", "Spin–orbit coupling is left out, which can move the gradients at and beside Pb. In our tests it moved some heavy elements' by next to nothing, and Bi's in Bi₂Se₃ by over half.", "We haven't compared a gradient at Fr with measurement, so the known error doesn't cover it.", "The gradients are those of the magnetic state, whose order, uneven filling of the orbitals or slight distortion can give a site a gradient or an asymmetry that the structure's symmetry forbids. Where it makes a site's atoms differ, the largest is given. An NQR line leaves out the hyperfine field of that order, which would split it.", "The remaining notes are on the crystal's structure and ground state.", "Nearly all the compounds of Fr from which the hull is built are copies of like elements' compounds, so a missing competing phase is likelier than usual.", "r²SCAN can choose the wrong magnetic order, or give one to a crystal that really has none."], "caution": "The crystal's structure or ground state is in some doubt; see the notes after the results.", "structure": {"cell": {"a": 9.797}, "sites": [["Fr", "8c", 0.25, 0.25, 0.25], ["Rb", "4a", 0, 0, 0], ["Pb", "4b", 0.5, 0.5, 0.5], ["F", "24e", 0.2718, 0, 0]], "relaxed_in": "r²SCAN", "starting_structure": "a guess, made by putting other elements into another crystal's structure, with its cell estimated from like compounds, by learned potentials and a fit to DFT's volumes"}, "values": {"sites": {"Fr": {"Vzz_1e21_V_per_m2": 0.029, "asymmetry": 0.0}, "Rb": {"Vzz_1e21_V_per_m2": 0.097, "asymmetry": 0.0, "isotope": "87Rb", "quadrupole_coupling_size_MHz": 0.312, "highest_NQR_line_MHz": 0.156}, "Pb": {"Vzz_1e21_V_per_m2": 0.0}, "F": {"Vzz_1e21_V_per_m2": 6.97, "asymmetry": 0.0, "Vzz_axis": "along ⟨100⟩ (towards a neighbouring Pb)"}}}, "ground_state": {"method": "r²SCAN", "program": "dft", "energy_above_hull_meV_per_atom": 30, "magnetic_order": "antiferromagnetic", "kind_of_order_is_decided_in_this_method": false}, "notes_on_the_results": {"notes": ["Among the atoms of F, Vzz lies along 3 different directions.", "By Löwdin's projections, F's p orbital along the axis of Vzz holds 1.80 electrons, and the two across it 1.95 each on average. These counts move charge from anions to cations, so they compare only between sites with like neighbours, and to about 0.03 electron. In our tests an imbalance of under 0.2 electron followed the gradient poorly.", "The remaining notes are on the crystal's structure and ground state.", "The magnetic order is undecided, since the lowest states are too close to rank with confidence.", "The gap depends on the order: in r²SCAN and on the same k-points, another state, with a net moment of 1.0 μB per formula unit, has a gap that is 0.35 eV narrower.", "Where a spin is spread over several atoms, as here, the gap in r²SCAN was typically about half of HSE06's in our tests.", "By the formula's charges, its Pb has a partly filled s shell, so in the real crystal those ions may split into two valences, and have no moments. In our tests the lowest forms of BaBiO₃, SrBiO₃ and BiO₂ had two Bi sites and no moments."]}, "run_times": {"this_property": ["r²SCAN single point with electric field gradients (20 atoms, 108 k-points, spin-polarised): 25 s on 16 vCPUs (Intel Xeon).", "r²SCAN single point (20 atoms, 108 k-points, spin-polarised): 14 s on 16 vCPUs (AMD EPYC).", "Together these used 10 vCPU-minutes."]}}